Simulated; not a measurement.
{"material": "β-Al₀.₇₅Ga₁.₂₅O₃/β-Al₁.₂₅In₀.₅Ga₀.₂₅O₃ on β-Ga₂O₃(001)", "family": "junctions of β-Ga₂O₃'s alloys", "design": {"substrate": "beta-Ga2O3", "face": "001", "first": "beta-Al0.75Ga1.25O3", "second": "beta-Al1.25In0.5Ga0.25O3"}, "junction": "β-Al₀.₇₅Ga₁.₂₅O₃/β-Al₁.₂₅In₀.₅Ga₀.₂₅O₃ on β-Ga₂O₃(001)", "structure": "β-gallia", "substrate": "β-Ga₂O₃", "face": "(001)", "method": {"program": "dft", "version": "0.2.0 for most permittivities and relaxations of superlattices", "settings": "PAW at 520 eV. Each layer is relaxed in r²SCAN as a strained bulk crystal. Its band edges are those of a dielectric-dependent hybrid, which is PBE0 with its share of exact exchange set once to the inverse of the layer's electronic permittivity in r²SCAN. r²SCAN adds the shifts from a finer k-mesh and from spin–orbit coupling. The potentials at the atoms of an r²SCAN superlattice line up the two layers, whose middles are held while the interfaces relax, and the barriers are the mean of its two interfaces'."}, "check_against_measurements": {"summary": "The barrier for electrons was compared with 10 measured junctions of β-(Al,Ga)₂O₃ on β-Ga₂O₃ (Bhuiyan et al., 2020, 2021 and 2023; Wakabayashi et al., 2018), each a valence offset from photoemission plus measured gaps, with up to 52% Al, which was rounded to eighths. Its mean error was 0.07 eV in a value and 0.12 eV in a change between two junctions, but nine of the ten come from one laboratory and are uncertain by 0.15 to 0.2 eV, and four are on (100), which isn't offered here since its calculated value depends by up to 0.2 eV on where the alloy's cell is cut. The barrier for holes, on which the type of alignment rests, failed its check, and the face's effect, alloys with In or more Al, other substrates and the gaps are unchecked.", "properties": {"barrier for electrons": {"bar": "met", "least_change_taken_as_resolved": "0.2 eV"}}, "failed": {"barrier for holes": "an error in a change of 0.133 eV, against a bar of 0.06 and 0.125 for predicting no change"}}, "warnings": "An alloy is one small ordered cell, the interfaces are undoped, and the atoms don't vibrate. Whether a layer could be grown, or would relax its strain, separate or take another structure, is untested.", "definitions": "The barrier for electrons is the second layer's conduction edge less the first's, and that for holes is the first's valence edge less the second's. Of the four methods, the last is the result, and the only one that the check against measurements speaks of. The substrate only sets the lattice in the plane. Strain is positive under tension, against a lattice that in an alloy is interpolated linearly between calculated ones.", "barriers_from_the_first_layer_into_the_second_eV": {"r²SCAN": {"electrons": -0.117, "holes": -0.065}, "HSE06": {"electrons": -0.183, "holes": -0.055}, "dielectric-dependent hybrid": {"electrons": -0.151, "holes": 0.033}, "that hybrid with spin–orbit coupling": {"electrons": -0.15, "holes": 0.034}}, "calculated_alignment": "between straddling and staggered, as one barrier is under 0.1 eV", "layers": [{"material": "β-Al₀.₇₅Ga₁.₂₅O₃", "is_an_ordered_model_of_an_alloy": true, "strains_along_the_cell_vectors_in_the_plane_percent": [1.39, 1.6], "principal_strains_in_the_plane_percent": [1.39, 1.6], "strain_along_the_growth_percent": -0.91, "mean_bonds_A": {"Al–O": 1.951, "Ga–O": 2.001, "Ga–O in tetrahedra": 1.852}, "electronic_permittivity_r2scan": 3.47, "share_of_exact_exchange": 0.288, "orbitals_of_the_edges_r2scan": {"valence": {"O 2p": 0.985, "Ga 3d": 0.01}, "conduction": {"O 2s": 0.305, "O 2p": 0.051, "Al 3s": 0.136, "Ga 4s": 0.499, "Ga 4p": 0.007}}, "gap_eV": {"r²SCAN": 3.466, "HSE06": 4.593, "dielectric-dependent hybrid": 5.713, "that hybrid with spin–orbit coupling": 5.714}, "structure_before_relaxing_A": {"symbols": ["O", "O", "O", "O", "O", "O", "O", "O", "O", "O", "O", "O", "Al", "Al", "Al", "Ga", "Ga", "Ga", "Ga", "Ga"], "cell": [[12.254, 0.0, 0.0], [0.0, 3.039, 0.0], [-1.366191, 0.0, 5.520521]], "positions": [[1.871629, 0.0, 0.607257], [7.998629, 1.5195, 0.607257], [5.726873, 0.0, 1.418774], [11.853873, 1.5195, 1.418774], [9.537033, 0.0, 2.412468], [3.410033, 1.5195, 2.412468], [1.350777, 0.0, 3.108053], [7.477777, 1.5195, 3.108053], [5.160936, 0.0, 4.101747], [-0.966064, 1.5195, 4.101747], [9.01618, 0.0, 4.913264], [2.88918, 1.5195, 4.913264], [7.658656, 0.0, 1.733444], [1.531656, 1.5195, 1.733444], [3.229153, 0.0, 3.787077], [9.356153, 1.5195, 3.787077], [10.871071, 0.0, 1.131707], [4.744071, 1.5195, 1.131707], [0.016738, 0.0, 4.388814], [6.143738, 1.5195, 4.388814]]}, "structure_after_relaxing_A": {"symbols": ["O", "O", "O", "O", "O", "O", "O", "O", "O", "O", "O", "O", "Al", "Al", "Al", "Ga", "Ga", "Ga", "Ga", "Ga"], "cell": [[12.254, 0.0, 0.0], [0.0, 3.039, 0.0], [-1.423292, 0.0, 5.519195]], "positions": [[1.825313, -0.0, 0.659228], [7.900598, 1.5195, 0.622212], [5.755457, 0.0, 1.426624], [11.926111, 1.5195, 1.457805], [9.458773, -0.0, 2.363012], [3.350921, 1.5195, 2.402538], [1.378149, 0.0, 3.118482], [7.427922, 1.5195, 3.07997], [5.038963, -0.0, 4.065921], [-1.004961, 1.5195, 4.092087], [8.993868, 0.0, 4.934544], [2.890735, 1.5195, 4.872104], [7.610368, -0.0, 1.720552], [1.530767, 1.5195, 1.757327], [3.196679, 0.0, 3.770167], [9.319588, 1.5195, 3.781582], [10.911313, 0.0, 1.178466], [4.745164, 1.5195, 1.137482], [-0.000288, 0.0, 4.392898], [6.051638, 1.5195, 4.358943]]}}, {"material": "β-Al₁.₂₅In₀.₅Ga₀.₂₅O₃", "is_an_ordered_model_of_an_alloy": true, "strains_along_the_cell_vectors_in_the_plane_percent": [-0.69, -0.43], "principal_strains_in_the_plane_percent": [-0.69, -0.43], "strain_along_the_growth_percent": 0.92, "mean_bonds_A": {"In–O": 2.135, "Al–O": 1.969, "Al–O in tetrahedra": 1.781, "Ga–O in tetrahedra": 1.822}, "electronic_permittivity_r2scan": 3.32, "share_of_exact_exchange": 0.301, "orbitals_of_the_edges_r2scan": {"valence": {"O 2p": 0.969, "Al 3p": 0.018}, "conduction": {"O 2s": 0.272, "O 2p": 0.116, "In 5s": 0.272, "In 5p": 0.021, "Al 3s": 0.169, "Al 3p": 0.009, "Ga 4s": 0.139}}, "gap_eV": {"r²SCAN": 3.283, "HSE06": 4.355, "dielectric-dependent hybrid": 5.596, "that hybrid with spin–orbit coupling": 5.597}, "structure_before_relaxing_A": {"symbols": ["O", "O", "O", "O", "O", "O", "O", "O", "O", "O", "O", "O", "In", "Al", "In", "Al", "Al", "Al", "Al", "Ga"], "cell": [[12.254, 0.0, 0.0], [0.0, 3.039, 0.0], [-1.306911, 0.0, 5.666721]], "positions": [[1.87815, 0.0, 0.623339], [8.00515, 1.5195, 0.623339], [5.742108, 0.0, 1.456347], [11.869108, 1.5195, 1.456347], [9.562938, 0.0, 2.476357], [3.435938, 1.5195, 2.476357], [1.384151, 0.0, 3.190364], [7.511151, 1.5195, 3.190364], [5.204981, 0.0, 4.210374], [-0.922019, 1.5195, 4.210374], [9.068939, 0.0, 5.043382], [2.941939, 1.5195, 5.043382], [7.67727, 0.0, 1.77935], [1.55027, 1.5195, 1.77935], [3.269819, 0.0, 3.887371], [9.396819, 1.5195, 3.887371], [10.883223, 0.0, 1.161678], [4.756223, 1.5195, 1.161678], [0.063865, 0.0, 4.505043], [6.190865, 1.5195, 4.505043]]}, "structure_after_relaxing_A": {"symbols": ["O", "O", "O", "O", "O", "O", "O", "O", "O", "O", "O", "O", "In", "Al", "In", "Al", "Al", "Al", "Al", "Ga"], "cell": [[12.254, 0.0, 0.0], [0.0, 3.039, 0.0], [-1.25733, 0.0, 5.699802]], "positions": [[1.678451, -0.0, 0.550338], [8.138955, 1.5195, 0.585813], [5.563626, 0.0, 1.431339], [11.833098, 1.5195, 1.427798], [9.790646, -0.0, 2.593938], [3.294132, 1.5195, 2.249157], [1.210639, -0.0, 3.105833], [7.735974, 1.5195, 3.429571], [5.360716, 0.0, 4.21446], [-0.826198, 1.5195, 4.266295], [9.326272, -0.0, 5.14044], [2.916772, 1.5195, 5.178685], [7.698885, -0.0, 1.913306], [1.407946, 1.5195, 1.674383], [3.253232, 0.0, 3.8092], [9.605943, 1.5195, 4.008226], [10.952068, -0.0, 1.193914], [4.674655, 1.5195, 1.132131], [0.041026, -0.0, 4.501493], [6.309859, 1.5195, 4.591696]]}}], "superlattice": {"thicknesses_A": {"β-Al₀.₇₅Ga₁.₂₅O₃": 13.8, "β-Al₁.₂₅In₀.₅Ga₀.₂₅O₃": 14.2}, "atoms_held": [1, 4, 7, 10, 13, 16, 19, 21, 23, 25, 26, 28, 31, 34, 37, 39, 41, 44, 46, 48, 51, 53, 54, 56, 58, 60, 63, 66, 69, 72, 75, 78, 80, 82, 85, 88, 91, 93, 95, 98], "structure_before_relaxing_A": {"symbols": ["O", "O", "O", "O", "O", "O", "O", "O", "O", "O", "O", "O", "O", "O", "O", "O", "O", "O", "O", "O", "O", "O", "O", "O", "O", "O", "O", "O", "O", "O", "Al", "Al", "Al", "Al", "Al", "Al", "Al", "Al", "Ga", "Ga", "Ga", "Ga", "Ga", "Ga", "Ga", "Ga", "Ga", "Ga", "Ga", "Ga", "O", "O", "O", "O", "O", "O", "O", "O", "O", "O", "O", "O", "O", "O", "O", "O", "O", "O", "O", "O", "O", "O", "O", "O", "O", "O", "O", "O", "O", "O", "In", "In", "Al", "Al", "In", "In", "In", "Al", "Al", "Al", "Al", "Al", "Al", "Al", "Al", "Al", "Al", "Ga", "Ga", "Ga"], "cell": [[12.254, 0.0, 0.0], [0.0, 3.039, 0.0], [5.552445, 0.0, 28.047492]], "positions": [[1.825313, 0.0, 0.659228], [12.656021, 0.0, 6.178423], [11.232729, 0.0, 11.697618], [7.900598, 1.5195, 0.622212], [6.477306, 1.5195, 6.141407], [5.054014, 1.5195, 11.660602], [5.755457, 0.0, 1.426624], [4.332165, 0.0, 6.945819], [2.908873, 0.0, 12.465014], [11.926111, 1.5195, 1.457805], [10.502819, 1.5195, 6.977], [9.079527, 1.5195, 12.496195], [9.458773, 0.0, 2.363012], [8.035481, 0.0, 7.882207], [6.612189, 0.0, 13.401402], [3.350921, 1.5195, 2.402538], [1.927629, 1.5195, 7.921733], [12.758337, 1.5195, 13.440928], [1.378149, 0.0, 3.118482], [12.208857, 0.0, 8.637677], [7.427922, 1.5195, 3.07997], [6.00463, 1.5195, 8.599165], [5.038963, 0.0, 4.065921], [3.615671, 0.0, 9.585116], [11.249039, 1.5195, 4.092087], [9.825747, 1.5195, 9.611282], [8.993868, 0.0, 4.934544], [7.570576, 0.0, 10.453739], [2.890735, 1.5195, 4.872104], [13.721443, 1.5195, 10.391299], [7.610368, 0.0, 1.720552], [6.187076, 0.0, 7.239747], [4.763784, 0.0, 12.758942], [1.530767, 1.5195, 1.757327], [12.361475, 1.5195, 7.276522], [10.938183, 1.5195, 12.795717], [3.196679, 0.0, 3.770167], [14.027387, 0.0, 9.289362], [9.319588, 1.5195, 3.781582], [7.896296, 1.5195, 9.300777], [10.911313, 0.0, 1.178466], [9.488021, 0.0, 6.697661], [8.064729, 0.0, 12.216856], [4.745164, 1.5195, 1.137482], [3.321872, 1.5195, 6.656677], [14.15258, 1.5195, 12.175872], [12.253712, 0.0, 4.392898], [10.83042, 0.0, 9.912093], [6.051638, 1.5195, 4.358943], [4.628346, 1.5195, 9.878138], [9.745556, 0.0, 17.198227], [8.488226, 0.0, 22.898029], [3.95206, 1.5195, 17.233702], [14.94873, 1.5195, 22.933504], [13.630731, 0.0, 18.079228], [12.373401, 0.0, 23.77903], [7.646203, 1.5195, 18.075687], [6.388873, 1.5195, 23.775489], [5.603751, 0.0, 19.241827], [16.600421, 0.0, 24.941629], [11.361237, 1.5195, 18.897046], [10.103907, 1.5195, 24.596848], [10.535074, 0.0, 14.05392], [9.277744, 0.0, 19.753722], [8.020414, 0.0, 25.453524], [4.806409, 1.5195, 14.377658], [15.803079, 1.5195, 20.07746], [14.545749, 1.5195, 25.777262], [14.685151, 0.0, 15.162547], [13.427821, 0.0, 20.862349], [12.170491, 0.0, 26.562151], [8.498237, 1.5195, 15.214382], [7.240907, 1.5195, 20.914184], [5.983577, 1.5195, 26.613986], [6.396707, 0.0, 16.088527], [5.139377, 0.0, 21.788329], [16.136047, 0.0, 27.488131], [12.241207, 1.5195, 16.126772], [10.983877, 1.5195, 21.826574], [9.726547, 1.5195, 27.526376], [15.76599, 0.0, 18.561195], [14.50866, 0.0, 24.260997], [9.475051, 1.5195, 18.322272], [8.217721, 1.5195, 24.022074], [12.577667, 0.0, 14.757287], [11.320337, 0.0, 20.457089], [10.063007, 0.0, 26.156891], [6.676378, 1.5195, 14.956313], [5.419048, 1.5195, 20.656115], [16.415718, 1.5195, 26.355917], [6.765173, 0.0, 17.841803], [5.507843, 0.0, 23.541605], [12.74176, 1.5195, 17.78002], [11.48443, 1.5195, 23.479822], [9.365461, 0.0, 15.44958], [8.108131, 0.0, 21.149382], [6.850801, 0.0, 26.849184], [3.380294, 1.5195, 15.539783], [14.376964, 1.5195, 21.239585], [13.119634, 1.5195, 26.939387]]}, "structure_after_relaxing_A": {"symbols": ["O", "O", "O", "O", "O", "O", "O", "O", "O", "O", "O", "O", "O", "O", "O", "O", "O", "O", "O", "O", "O", "O", "O", "O", "O", "O", "O", "O", "O", "O", "Al", "Al", "Al", "Al", "Al", "Al", "Al", "Al", "Ga", "Ga", "Ga", "Ga", "Ga", "Ga", "Ga", "Ga", "Ga", "Ga", "Ga", "Ga", "O", "O", "O", "O", "O", "O", "O", "O", "O", "O", "O", "O", "O", "O", "O", "O", "O", "O", "O", "O", "O", "O", "O", "O", "O", "O", "O", "O", "O", "O", "In", "In", "Al", "Al", "In", "In", "In", "Al", "Al", "Al", "Al", "Al", "Al", "Al", "Al", "Al", "Al", "Ga", "Ga", "Ga"], "cell": [[12.254, 0.0, 0.0], [0.0, 3.039, 0.0], [5.552445, 0.0, 28.047492]], "positions": [[1.737679, -0.0, 0.548586], [12.656021, 0.0, 6.178423], [11.179301, -0.0, 11.694386], [7.967252, 1.5195, 0.707145], [6.477306, 1.5195, 6.141407], [5.107343, 1.5195, 11.693336], [5.801709, 0.0, 1.420159], [4.332165, 0.0, 6.945819], [2.987789, 0.0, 12.542345], [11.898733, 1.5195, 1.474541], [10.502819, 1.5195, 6.977], [9.034399, 1.5195, 12.446317], [9.482292, 0.0, 2.381637], [8.035481, 0.0, 7.882207], [6.700374, 0.0, 13.510096], [3.326899, 1.5195, 2.390804], [1.927629, 1.5195, 7.921733], [12.758115, 1.5195, 13.302957], [1.367192, -0.0, 3.092625], [12.208857, 0.0, 8.637677], [7.439286, 1.5195, 3.108679], [6.00463, 1.5195, 8.599165], [5.033322, 0.0, 4.041378], [3.615671, 0.0, 9.585116], [11.253242, 1.5195, 4.117039], [9.825747, 1.5195, 9.611282], [8.993868, 0.0, 4.934544], [7.542746, -0.0, 10.446051], [2.890735, 1.5195, 4.872104], [13.754854, 1.5195, 10.397671], [7.644412, 0.0, 1.791994], [6.187076, 0.0, 7.239747], [4.884559, 0.0, 12.828387], [1.50765, 1.5195, 1.67695], [12.361475, 1.5195, 7.276522], [10.855023, 1.5195, 12.774434], [3.165018, -0.0, 3.761291], [14.027387, 0.0, 9.289362], [9.350738, 1.5195, 3.794109], [7.896296, 1.5195, 9.300777], [10.909003, 0.0, 1.141072], [9.488021, 0.0, 6.697661], [8.039311, -0.0, 12.212965], [4.767093, 1.5195, 1.207462], [3.321872, 1.5195, 6.656677], [14.247195, 1.5195, 12.15847], [12.253712, 0.0, 4.392898], [10.821999, -0.0, 9.908818], [6.051638, 1.5195, 4.358943], [4.644006, 1.5195, 9.90024], [9.719914, -0.0, 17.195783], [8.488226, 0.0, 22.898029], [4.005283, 1.5195, 17.229558], [14.94873, 1.5195, 22.933504], [13.630731, 0.0, 18.079228], [12.368076, -0.0, 23.7662], [7.646203, 1.5195, 18.075687], [6.388714, 1.5195, 23.787456], [5.603751, 0.0, 19.241827], [16.595076, 0.0, 24.923411], [11.361237, 1.5195, 18.897046], [10.110888, 1.5195, 24.605887], [10.601135, 0.0, 14.143192], [9.277744, 0.0, 19.753722], [8.033218, 0.0, 25.458034], [4.791187, 1.5195, 14.190728], [15.803079, 1.5195, 20.07746], [14.533177, 1.5195, 25.776381], [14.743283, 0.0, 15.266138], [13.427821, 0.0, 20.862349], [12.205638, 0.0, 26.550457], [8.44945, 1.5195, 15.170174], [7.240907, 1.5195, 20.914184], [5.983431, 1.5195, 26.630144], [6.345575, -0.0, 16.067464], [5.139377, 0.0, 21.788329], [16.093037, -0.0, 27.395679], [12.217709, 1.5195, 16.169257], [10.983877, 1.5195, 21.826574], [9.720568, 1.5195, 27.539052], [15.76599, 0.0, 18.561195], [14.476478, -0.0, 24.261737], [9.475051, 1.5195, 18.322272], [8.226334, 1.5195, 24.029521], [12.672234, 0.0, 14.848195], [11.320337, 0.0, 20.457089], [10.090407, 0.0, 26.175072], [6.596466, 1.5195, 14.926649], [5.419048, 1.5195, 20.656115], [16.420399, 1.5195, 26.284191], [6.750267, -0.0, 17.834145], [5.507843, 0.0, 23.541605], [12.751483, 1.5195, 17.80085], [11.48443, 1.5195, 23.479822], [9.345188, -0.0, 15.456516], [8.108131, 0.0, 21.149382], [6.872578, 0.0, 26.853869], [3.483828, 1.5195, 15.496546], [14.376964, 1.5195, 21.239585], [13.136516, 1.5195, 26.998421]]}}, "run_times": ["r²SCAN relaxation of a strained layer in the DFT code, 2 runs (20 atoms): 44 to 49 s each on 16 vCPUs (AMD EPYC, Intel Xeon).", "r²SCAN bands and permittivity of a strained layer in the DFT code, 2 runs (20 atoms): 68 to 275 s each on 16 vCPUs (AMD EPYC, Intel Xeon).", "r²SCAN, HSE06, dielectric-dependent hybrid and spin–orbit levels of a strained layer in the DFT code, 2 runs (20 atoms): 65 to 227 s each on 16 vCPUs (AMD EPYC, Intel Xeon).", "r²SCAN relaxation of the superlattice (100 atoms): 116 s on 16 vCPUs (AMD EPYC)."]}